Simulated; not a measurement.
{"formula": "CrRhPt", "space_group": "I4mm", "property": "magnetic ground state among collinear orders", "method": {"name": "r²SCAN", "program": "dft", "known_error": "On metals of V to Ni other than oxides and halides in our tests, it told rightly whether a magnet has a net moment or is an antiferromagnet in 82 of 96, made strong magnets' net moments 14% too large on average, and gave moments to 13 of 22 that have no magnetic order. Its competing phases and elements may have used any of our builds. Put on one zero, their energies agreed within 0.13 meV per atom in nine of ten, but about one magnetic run in fifty ended in another state."}, "notes": ["The moments are spins alone, and a site's is that within a sphere whose radius is about 0.4 of its atom's shortest bond.", "The values with spin–orbit coupling rest on a further run, with no atom moved and the spins started along c. All the others leave it out.", "r²SCAN puts the magnetic metals Cr, Fe and Co too low in energy beside many of their compounds, so one that has been made can seem unstable, most of all where that element is among its competing phases.", "Plain r²SCAN's moments in the antiferromagnetic metals that we tested were about right where the measured ones are large, but 1 to 2 μB too high where those are about 2 μB or less. Plain r²SCAN also gives moments, small or large, to many metals that have no magnetic order.", "r²SCAN's large moments on Cr made several metals' volumes over 5% too large in our tests."], "caution": "Some of these results are doubtful; see the notes after them.", "structure": {"cell": {"a": 2.712, "c": 11.404}, "sites": [["Cr", "2a", 0, 0, 0], ["Rh", "2a", 0, 0, 0.3445], ["Pt", "2a", 0, 0, 0.664]], "relaxed_in": "r²SCAN", "starting_structure": "a calculated one from the Alexandria database"}, "values": {"magnetic_order": "antiferromagnetic", "kind_of_order_is_decided_in_this_method": true, "net_moment_μB_per_formula_unit": 0.0, "site_moments_μB": {"Cr": [2.61, -2.61]}, "with_spin_orbit": {"sizes_of_spin_moments_μB": {"Cr": 2.6}}, "without_it_on_the_same_k_points": {"sizes_of_spin_moments_μB": {"Cr": 2.61}}, "list_of_orders": [{"order": "the ground state's order (spins opposed in all of the Cr–Cr pairs at 2.75 Å and half at 5.95 Å)", "energy_meV_per_magnetic_atom": -279}, {"order": "spins opposed in half of the Cr–Cr pairs at 2.75 Å and half at 5.95 Å", "energy_meV_per_magnetic_atom": -168}, {"order": "spins opposed in half of the Cr–Cr pairs at 2.75 Å and 1/4 at 5.95 Å", "energy_meV_per_magnetic_atom": -143}, {"order": "spins opposed in half of the Cr–Cr pairs at 2.75 Å and 3/4 at 5.95 Å", "energy_meV_per_magnetic_atom": -130}, {"order": "parallel spins", "energy_meV_per_magnetic_atom": 0}]}, "ground_state": {"method": "r²SCAN", "program": "dft", "energy_above_hull_meV_per_atom": 33}, "notes_on_the_results": {"notes": ["By their coarse meshes of k-points, the list's energies can be several meV off.", "Another structure of this formula, one from our own calculations in space group Cmcm, lies 14 meV per atom below the crystal.", "Spins are opposed in all of the Cr–Cr pairs at 2.71 Å and in none at 3.83 Å. The spins form alternating (110) layers, 1.9 Å apart.", "This is the lowest state found from eight collinear starts. The list's distances and energies, per Cr, are from rougher runs with fewer k-points, on the structure relaxed from parallel spins. With the two compared states relaxed and with the full k-points, this state lies 314 meV per Cr below parallel spins. The list leaves out further states, from +4.9 up."]}}